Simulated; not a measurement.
{"formula": "SrRuF6", "space_group": "R-3m", "property": "effective masses", "method": {"name": "r²SCAN without spin–orbit coupling or phonons, as the bare bands' conductivity masses, averaged over each edge's carriers at 300 K", "program": "The DFT code and BoltzTraP2 26.3.1"}, "notes": ["A carrier's mass is the harmonic mean over directions.", "The distance to the next band is the least at one k-point, among the states within 0.1 eV of the edge.", "The masses are averaged over magnetic domains.", "The moments are held in their order, which a real crystal may have lost at 300 K. Another order, even of nearly the same energy, can halve or double a heavy mass.", "The remaining notes are on the crystal's structure and ground state.", "r²SCAN can choose the wrong magnetic order, or give one to a crystal that really has none."], "caution": "Some of these results are doubtful; see the notes after them.", "structure": {"cell": {"a": 7.235, "c": 7.005}, "sites": [["Sr", "3a", 0, 0, 0], ["Ru", "3b", 0, 0, 0.5], ["F", "18h", 0.1209, 0.8791, 0.6683]], "relaxed_in": "r²SCAN", "starting_structure": "a calculated one from the Alexandria database"}, "values": {"electron_mass_mₑ": 24, "electron_masses_by_direction_mₑ": {"in the ab plane": 29, "along c": 18}, "electron_density_of_states_mass_mₑ": 14, "effective_density_of_conduction_states_at_300_K_per_cm3": 1.3e+21, "distance_to_the_next_conduction_band_of_its_spin_eV": 0.0, "hole_mass_mₑ": 26, "hole_masses_by_direction_mₑ": {"in the ab plane": 28, "along c": 23}, "hole_density_of_states_mass_mₑ": 15, "effective_density_of_valence_states_at_300_K_per_cm3": 1.5e+21, "distance_to_the_next_valence_band_of_its_spin_eV": 0.72}, "ground_state": {"method": "r²SCAN", "program": "dft", "energy_above_hull_meV_per_atom": 0, "magnetic_order": "antiferromagnetic"}, "notes_on_the_results": {"notes": ["The gap of these bands, 0.66 eV, is well under HSE06's, 2.47, so their edges may be other states than the real ones, or have other shapes.", "The magnetic cell is twice as large as the crystal's primitive cell. That folds the bands, so the next band can be the same one, brought from another wavevector.", "The remaining notes are on the crystal's structure and ground state.", "In its magnetic order, a distortion strains the crystal by up to 2.2% and shifts atoms by up to 0.03 Å, which is averaged out in the structure that is given.", "Without a U, the gap in r²SCAN of a compound with moments on an open d shell can be several times too narrow.", "The ground state leaves out spin–orbit coupling, which is strong on Ru, and can change or remove the moments, and with them the order and any gap."], "on_the_method": {"known_error": "We have no test on magnets or on bands as narrow as its electrons' and holes', whose masses depend strongly on the functional, and whose real carriers often hop as small polarons."}}, "run_times": {"this_property": ["r²SCAN single point with band energies, 4 runs (16 atoms, 216 k-points, spin-polarised): from 21 s (bands at 78 k-points) to 46 s (bands at 320 k-points) on 16 vCPUs (AMD EPYC), summing to 2.2 min.", "BoltzTraP2, band interpolation and Boltzmann transport (16 atoms, 6 bands, 111 irreducible k-points): 4 s on 4 vCPUs (AMD EPYC).", "Together these used 35 vCPU-minutes."]}}